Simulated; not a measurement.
{"film": "Mo", "face": "Mo(110)", "precursor": "MoH2(EtCp)2", "co_reactants": ["HCOOH"], "abbreviations": {"EtCpH": "1-ethylcyclopentadiene, C7H10", "EtCp": "ethylcyclopentadienyl, C7H9"}, "about": "A calculated cycle of thermal atomic layer deposition (ALD), in growth on one face of the film itself, so it says nothing of nucleation on another material. Its values are calculated, and use a measurement only where they say so. The precursor and the process may never have been tried, and volatility wasn't calculated. * marks an adsorbed species, (g) a gas and (s) a solid. Formulas show which atoms are joined, and no multiple bonds.", "caveat": "In rev-vdW-DF2's tests of this slab with Cl, CO and an adatom, a finer k-mesh than the energies' moved an energy of adsorption by up to 0.03 eV (1.5%), a wider cell (where the site was the same) by 0.02 eV (0.8%), and more held layers by 0.02 eV (0.9%), where the percentages are of those energies' mean size. ", "series": ["Thermal ALD on Mo(110) with HCOOH, in which the metal's precursor changes", "Thermal ALD on Mo(110) from MoH2(EtCp)2, in which the co-reactant changes", "Thermal ALD from MoH2(EtCp)2 and HCOOH, in which the film or its face changes"], "conditions": "MoH2(EtCp)2 at 10 Pa for 2 s, then HCOOH at 100 Pa for 10 s, each followed by 5 s in vacuum.", "method": {"slab": "The slab was cut from the crystal at rev-vdW-DF2's lattice (a = 3.149 Å), and is 6.7 Å thick, with its lowest 50% of atoms held.", "dft": "Plane-wave PAW DFT in our DFT code. Each adsorbed fragment and each step was calculated alone on a slab about 11 to 14 Å wide. Learned potentials proposed poses and paths, and rev-vdW-DF2 gave the structures and the adsorbates' harmonic vibrations. r²SCAN+rVV10, optB88-vdW and RPBE are single points on those. optB88-vdW is close kin to rev-vdW-DF2, so their agreement shows little. RPBE has no dispersion, and can leave a molecule unbound on those structures, which acts as a false barrier to its landing, so its kinetics means little for bulky precursors.", "network": "The steps were listed by rule: the loss of each ligand, the scissions of small fragments, chosen transfers of H and of ligands, and the ways to volatile products. A step outside that list may be faster. A metal complex or silane that any of our cycles doses is taken only in the pose in which it lands, even where a step makes it on the face. Some have a form that is lower by 0.2 to about 2 eV, so such a step can be far too slow. A larger ligand breaks down only by the one or two routes that a rough search with the learned potential PET-MAD found easiest, and takes H in one order. That choice matters: for one Ru precursor, adding other cycles' carbon fragments cut the growth 7 to 600 times, and the precursor's own deposition thousands of times.", "rates": "Harmonic transition-state theory, on the adsorbates' own modes less a saddle's lowest, with those under 50 cm⁻¹ raised to that, and ideal gases with their full entropy. There's no tunnelling, and equivalent paths count once. Diffusion and a molecule's landing in its adsorbed state are assumed to have no barrier. An atom joins or leaves a solid, with no barrier, as a bare adatom. On a flat face a lone one usually lies well above the solid, so the last ligand may leave more easily at a real step or island. A metal atom can also do so with one of the face's O, as at a kink, and in a further run with one halogen. Either can give etching, which may or may not be real. Where DFT's layers of a compound film's own elements, or of Al or Zn, gather into islands, atoms also pass straight between those and the solids, which can speed etching as well as growth, though a step's values are a lone adatom's. Other atoms first have to leave theirs.", "simulation": "Our own mean-field rate equations, with 15 sites a nm² and nothing fitted to measurements, ran from the clean face for up to 100 cycles. Residues can go on building up for thousands, so even a growth that isn't marked as still changing may later fall, or stop. By-products never return, one with a metal, Si or B but no C or H leaves no faster than its vapour pressure in that functional allows (where it isn't also a reactant, and the calculated solids and 100 Pa of O2 can make it up; RPBE's is often many powers of ten above the others', and can give false etching), and the face keeps its structure. In a cycle, residues stay on top and block the face, and a solid that their chemical potentials favour is only noted. The precursor was also run by itself, on the steps that all its cycles on this face share, and once more with its metal's carbides, nitrides, oxides and phosphides free to grow and one atomic layer of the film within reach. Any carbon of its own can also become graphite, with no barrier, in a third such run, and in no other. In those three its own O, and its N except on a nitride, are crowded as its other fragments are. No other solid has a surface of its own, so the model can miss the growth of an oxide that ends a real window. The cycles ended sooner only where they repeated exactly, or were very slow to integrate. Any others are marked as still changing if their deposit varied by over 5% plus 0.005 atoms a nm² in the last 30, unless they swing. A swing's mean can depend on the time steps. Bare foreign adatoms that are under 1e-20 a site name no solid, unless the face also holds islands of them, or bare carbon chains.", "crowding": "A fragment's binding weakens as in DFT's layers of it, or of one with the same two or more atoms other than H, and steeply beyond the densest, which a small cell can make too sharp for a large ligand. Any other, and NH3, is raised by the layer's spreading pressure times its van der Waals footprint, and if it's volatile by at most its binding. Any attraction in DFT's layers is left out, unless single atoms gather into islands. A gas with a calculated vapour pressure counts as volatile above 1e-4 Pa, a sharp switch that can itself start or stop the growth. Only this cycle's own layers lend their curves, so another cycle on this face may crowd the same fragment differently. A molecule that may lie on top of the layer takes almost no room, so one that evaporates slowly can pile up past a layer. A metal complex's saddle is raised as its reactants are, and any other by the mean of its two sides. There are no hydrogen bonds between unlike species, so NH3 and H2O are hindered too much. In 5678 of our rev-vdW-DF2 calculations of a fragment or a saddle in a layer of another, made after this rule was chosen, the mean rise was 0.52 eV, and 0.80 eV by this rule, whose mean error was 0.50 eV (77% of the rises' mean size). 40% of those layers were of O, CO, Cl or F, and 75% on pure metals. A full layer can jam, since a step's products need their whole size in it, which can give a false lack of growth. Growth can be very sensitive to those sizes: making one residue 7% smaller cut one cycle's a hundredfold, and giving fragments that differ only in H their own sizes, in place of one, moved some onsets by over 200 K, in several functionals alike. The model also assumes that H crowds only H, that bare metal atoms crowd only each other, that a co-reactant's own O, N, halogen, Si, B, Al or Zn species crowd only each other (but for O beside a halide or oxide precursor), and that all the rest crowd each other. In DFT's layers those groups do crowd each other. The assumption stands in for a real layer's defects and for reactions on top of it, so the groups' amounts can add up to more than a real face holds. One further run has a single group. Where a layer was calculated in two cells, and its lone fragment binds more strongly in the wider one than in the narrower, that gain counts as part of the crowding here, also for the fragments that take its curve, and so isn't in the printed steps."}, "checks_against_measurements": ["This model missed our pass mark against published processes (70% of each outcome right, and temperatures within 50 K, better than guessing their median and 75% in order). So did an earlier version, whose cases guided its changes. It ran at its own doses, on flat faces, and is fitted to no case, but wasn't built blind to any. Growth counted, self-limited or not, at any temperature that the paper tried, unless one foreign solid stayed favoured. The figures are rev-vdW-DF2's. Its new cases are too few for a pass. Of 6 processes that grew the metal, it grew it in 3, but all of those are just old cases with one more dose. In 6 that grew an oxide or a nitride, it grew no metal, but nothing else either. For 7 precursors, its temperatures of decomposition were a mean 219 K from the published ones (42% of the absolute temperature; +162 K with its sign), or 120 K (23%; +40 K) if their carbon can become graphite, against 85 K for guessing their median. Many of the published ones are only upper bounds, and one is disputed. On the old cases, which are no test of the changes, it grew the metal in 19 of the 24 that did (RPBE in 4, and rev-vdW-DF2 in 2 if every adsorbate crowds every other), and wrongly in 3 of the 11 that didn't. It was off by 78 K (16%; +58 K) in 18 lowest reported temperatures of growth, against 47 K for guessing, and by 267 K (50%; +255 K) in 8 of decomposition, or 126 K (24%; +37 K) with graphite, against 86 K. Temperatures outside 50 to 650 °C count as those ends, and without graphite 9 of the 15 precursors didn't decompose below 650 °C. Most of the processes that grew the metal burn the ligands of Ru, Rh or Ir, and none confirms the model's growth from a chloride, or of a silicide or an aluminide.", "Against the tabulated enthalpies of 26 whole reactions of 12 precursors (halides, carbonyls and RuO₄), for each molecule of precursor, the mean absolute error was 1.57 eV (47% of the mean size) in rev-vdW-DF2, 1.59 (47%) in r²SCAN+rVV10, 1.94 (57%) in optB88-vdW and 1.76 (52%) in RPBE. Every one was too far uphill in every method, so the methods' spread doesn't show this error. VASP repeated three of them in all but RPBE, and was a further 0.05 to 0.36 eV uphill (2% to 13% of the error). In rev-vdW-DF2, 93 differences between them of over 0.3 eV (5.1 on average) were 15% off, and 95% had the right sign. So rev-vdW-DF2 missed our pass mark (0.5 eV and 15%). For 3 that burn two precursors' ligands, the mean absolute error was 5.53 eV (8.9% of the mean size) in rev-vdW-DF2, 4.46 (7.1%) in r²SCAN+rVV10, 5.67 (9.1%) in optB88-vdW and 4.88 (7.8%) in RPBE. So rev-vdW-DF2 missed our pass mark (the same).", "Against 15 barriers of small molecules on Ru, Rh, Ir and NiAl, derived from measurements (three are those of functionals that match molecular beams, one of them RPBE), the mean absolute error was 0.41 eV (46% of the mean size) in rev-vdW-DF2, 0.50 (55%) in r²SCAN+rVV10, 0.35 (39%) in optB88-vdW and 0.16 (18%) in RPBE. On average rev-vdW-DF2 put the 7 from the gas 0.56 eV (77%) too low, the 5 splittings on the surface 0.29 eV (31%) too low and the 3 recombinations 0.28 eV (22%) too high. In rev-vdW-DF2, 29 differences between them of over 0.2 eV (0.87 on average) were 58% off, and 86% had the right sign. So rev-vdW-DF2 missed our pass mark (0.2 eV and 25%, with differences under 50% off and 85% right in sign). RPBE met it. Trends between faces are barely tested. No measured case had a halogen, a precursor or a large ligand, or was on Mo or a silicide.", "Against 9 binding energies of H, O and small molecules on Ru, Rh and Ir, derived from measurements, the mean absolute error was 0.33 eV (29% of the mean size) in rev-vdW-DF2, 0.49 (43%) in r²SCAN+rVV10, 0.33 (29%) in optB88-vdW and 0.29 (25%) in RPBE. In rev-vdW-DF2, all of them were too strong. RPBE's error is mostly that of NH₃ and two alkanes, which it binds too weakly or not at all. In rev-vdW-DF2, 7 differences between them of over 0.2 eV (0.61 on average) were 25% off, and 100% had the right sign. So rev-vdW-DF2 missed our pass mark (0.2 eV and 25%, with differences under 50% off and 85% right in sign). Trends between faces are barely tested. No measured case had a halogen, a precursor or a large ligand, or was on Mo or a compound."], "this_network": {"fragments": 78, "steps": {"with a saddle": 115, "with no saddle on their lowest proposed path": 1, "with an estimated top": 5, "dropped, since a fragment of theirs falls apart by itself": 1}, "layers": 12}, "how_steps_are_given": "Each functional's list is the reaction energy and the barrier (electronic, in eV), and log10 of the rate constant per second at 200, 300 and 400 °C. All are for the bare face, and count from reactants that lie apart, so crowding changes them. A rate is the constant times each reactant's coverage, and a landing's is for one site at its dose's pressure. The bonds and the prefactor are rev-vdW-DF2's, and the prefactor goes with the electronic barrier at 300 °C. The lists of fastest steps rank only scissions, chosen transfers and desorption, and not additions or most other reverse steps, which may be faster.", "cycle": {"simulation": "rev-vdW-DF2's at 425 °C", "outcome": "self-limited growth", "its last cycle's balance for each Mo atom, to two figures, without traces but with side reactions, which an endless supply of gas can make huge": "MoH2(EtCp)2(g) + 9.5e+06 HCOOH(g) → Mo(s) + 9.5e+06 CO2(g) + 29 CO(g) + 9.5e+06 H2(g) + 1.1 H2O(g)", "route": "One closed route along that cycle's net flows, for one unit of Mo. Others run beside it, so its net reaction needn't be the balance.", "net": {"reaction": "MoH2(EtCp)2(g) + 14 HCOOH(g) → Mo(s) + 28 CO(g) + 24 H2(g)", "electronic energy, and free energy at 200, 300 and 400 °C with each gas at 1 bar, in eV": {"rev-vdW-DF2": [35.53, 4.93, -0.18, -5.32], "r²SCAN+rVV10": [38.73, 8.14, 3.03, -2.12], "optB88-vdW": [33.06, 2.47, -2.64, -7.79], "RPBE": [30.08, -0.52, -5.63, -10.78]}, "agreement": "The functionals disagree on the sign at 300 °C, where they differ by up to 8.66 eV, or 302% of its mean size.", "by_other_methods": {"about": "Enthalpy at 298 K, partly from measurement. The gases and the solid's free atoms are in each method, in Gaussians, with rev-vdW-DF2's vibrations. The atoms condense by their elements' measured enthalpies of sublimation (CRC Handbook, 2000), and a compound forms from its elements in rev-vdW-DF2. It has no spin–orbit coupling, whose lowering of a heavy atom would put deposition further downhill. No rate or simulation uses it. Against the tabulated enthalpies of 12 reductions of gaseous halides and oxides by H₂, the mean absolute error was 0.46 eV (20% of the mean size) in ωB97M-V, 0.55 (23%) in ωB97M(2) and 0.35 (15%) in CCSD(T). So ωB97M-V missed our pass mark (0.5 eV and 15%). On the 26 reactions by which the slabs' methods were checked, the mean absolute error was 0.72 eV (21% of the mean size) in ωB97M-V, 0.85 (25%) in ωB97M(2) and 0.32 (9.4%) in CCSD(T). On the 3 that burn ligands, the mean absolute error was 1.68 eV (2.7% of the mean size) in ωB97M-V, 1.68 (2.7%) in ωB97M(2) and 0.32 (2.1%) in CCSD(T) (on the 1 that gave a value). No scored case had Rh or Ir.", "enthalpy_at_25_°C_eV": {"CCSD(T)": 20.55, "ωB97M-V": 22.44, "ωB97M(2)": 22.03}}}, "doses": [{"dose": "MoH2(EtCp)2", "sum": "MoH2(EtCp)2(g) → Mo(s) + 2 CCCHCHCCC* + 8 H2(g)", "steps": [{"step": "MoH2(EtCp)2(g) → MoH2(EtCp)2*", "rev-vdW-DF2": [-4.77, 0.0, 3.7, 3.6, 3.6], "r²SCAN+rVV10": [-5.22, 0.0, 3.7, 3.6, 3.6], "optB88-vdW": [-4.59, 0.0, 3.7, 3.6, 3.6], "RPBE": [-2.17, 0.0, 3.7, 3.6, 3.6]}, {"step": "MoH2(EtCp)2* → MoH(EtCp)2* + H*, with no saddle by assumption", "note": "Many starts of MoH2(EtCp)2* fell apart as they relaxed on the learned potential PET-MAD, so the simulation lets it split and rejoin with no saddle, beside any path that has one. DFT didn't test that.", "reaction_energy_eV": {"rev-vdW-DF2": -0.23, "r²SCAN+rVV10": -0.28, "optB88-vdW": -0.23, "RPBE": 0.01}}, {"step": "MoH(EtCp)2* → Mo(EtCp)2* + H*", "rev-vdW-DF2": [-0.23, 0.12, 12.3, 12.5, 12.7], "r²SCAN+rVV10": [-0.26, 0.16, 11.9, 12.2, 12.3], "optB88-vdW": [-0.21, 0.11, 12.5, 12.6, 12.7], "RPBE": [-0.17, 0.04, 13.0, 13.1, 13.1], "bonds_at_the_saddle": "Mo–H 2.50 Å", "log10_prefactor": 13.6}, {"step": "Mo(EtCp)2* → Mo(cyclo[C(CHCH3)CHCHCHCH])(EtCp)* + H*", "rev-vdW-DF2": [-0.56, 0.54, 8.2, 9.1, 9.7], "r²SCAN+rVV10": [-0.62, 0.57, 8.0, 8.8, 9.5], "optB88-vdW": [-0.51, 0.59, 7.7, 8.6, 9.3], "RPBE": [-0.56, 0.56, 8.0, 8.9, 9.5], "bonds_at_the_saddle": "C–H 1.57 Å", "log10_prefactor": 13.8}, {"step": "Mo(cyclo[C(CHCH3)CHCHCHCH])(EtCp)* → Mo(EtCp)* + cyclo[C(CHCH3)CHCHCHCH]*", "rev-vdW-DF2": [-0.08, 0.56, 7.5, 8.5, 9.3], "r²SCAN+rVV10": [-0.16, 0.6, 7.1, 8.2, 9.0], "optB88-vdW": [0.02, 0.51, 8.0, 9.0, 9.6], "RPBE": [0.46, 0.49, 8.3, 9.2, 9.8], "bonds_at_the_saddle": "Mo–C 3.19 Å", "log10_prefactor": 13.5}, {"step": "Mo(EtCp)* → Mo(cyclo[C(CHCH3)CHCHCHCH])* + H*", "rev-vdW-DF2": [-0.63, 0.27, 11.0, 11.3, 11.5], "r²SCAN+rVV10": [-0.76, 0.28, 10.9, 11.2, 11.5], "optB88-vdW": [-0.54, 0.33, 10.3, 10.7, 11.1], "RPBE": [-0.39, 0.36, 10.0, 10.5, 10.8], "bonds_at_the_saddle": "C–H 1.48 Å", "log10_prefactor": 13.7}, {"step": "Mo(cyclo[C(CHCH3)CHCHCHCH])* → Mo* + cyclo[C(CHCH3)CHCHCHCH]*", "rev-vdW-DF2": [-0.04, 0.18, 11.1, 11.5, 11.7], "r²SCAN+rVV10": [-0.01, 0.22, 10.6, 11.0, 11.4], "optB88-vdW": [-0.12, 0.12, 11.7, 12.0, 12.2], "RPBE": [-0.2, 0.11, 11.9, 12.1, 12.2], "bonds_at_the_saddle": "Mo–C 3.06 Å", "log10_prefactor": 13.0}, {"step": "cyclo[C(CHCH3)CHCHCHCH]* → cyclo[C(CHCH2)CHCHCHCH]* + H*", "times": "2", "rev-vdW-DF2": [-0.79, 0.33, 10.6, 11.0, 11.3], "r²SCAN+rVV10": [-0.88, 0.3, 10.9, 11.2, 11.5], "optB88-vdW": [-0.74, 0.41, 9.8, 10.3, 10.7], "RPBE": [-0.67, 0.39, 10.0, 10.5, 10.9], "bonds_at_the_saddle": "C–H 1.51 Å", "log10_prefactor": 13.9}, {"step": "cyclo[C(CHCH2)CHCHCHCH]* → cyclo[C(CHCH)CHCHCHCH]* + H*", "times": "2", "rev-vdW-DF2": [-0.38, 0.72, 6.7, 7.8, 8.6], "r²SCAN+rVV10": [-0.45, 0.72, 6.7, 7.8, 8.6], "optB88-vdW": [-0.33, 0.79, 5.9, 7.1, 8.0], "RPBE": [-0.32, 0.76, 6.2, 7.4, 8.2], "bonds_at_the_saddle": "C–H 1.45 Å", "log10_prefactor": 14.1}, {"step": "cyclo[C(CHCH)CHCHCHCH]* → cyclo[C(CHC)CHCHCHCH]* + H*", "times": "2", "rev-vdW-DF2": [-0.25, 0.64, 7.3, 8.4, 9.1], "r²SCAN+rVV10": [-0.31, 0.71, 6.6, 7.8, 8.6], "optB88-vdW": [-0.25, 0.63, 7.5, 8.5, 9.2], "RPBE": [-0.24, 0.62, 7.5, 8.6, 9.3], "bonds_at_the_saddle": "C–H 1.72 Å", "log10_prefactor": 14.0}, {"step": "cyclo[C(CHC)CHCHCHCH]* → cyclo[C(CC)CHCHCHCH]* + H*", "times": "2", "rev-vdW-DF2": [-0.19, 0.79, 6.1, 7.4, 8.3], "r²SCAN+rVV10": [-0.27, 0.79, 6.1, 7.3, 8.2], "optB88-vdW": [-0.15, 0.85, 5.4, 6.8, 7.8], "RPBE": [-0.15, 0.84, 5.6, 6.9, 7.9], "bonds_at_the_saddle": "C–H 1.52 Å", "log10_prefactor": 14.3}, {"step": "cyclo[C(CC)CHCHCHCH]* → CHCHCHCHCCC*", "times": "2", "rev-vdW-DF2": [-0.13, 0.93, 4.0, 5.6, 6.8], "r²SCAN+rVV10": [-0.21, 0.94, 3.9, 5.6, 6.7], "optB88-vdW": [-0.09, 0.98, 3.5, 5.3, 6.5], "RPBE": [-0.11, 0.97, 3.6, 5.3, 6.5], "bonds_at_the_saddle": "C–C 2.00 Å", "log10_prefactor": 13.8}, {"step": "CHCHCHCHCCC* → CCHCHCHCCC* + H*", "times": "2", "rev-vdW-DF2": [-0.43, 0.42, 9.8, 10.4, 10.9], "r²SCAN+rVV10": [-0.51, 0.44, 9.7, 10.3, 10.8], "optB88-vdW": [-0.43, 0.45, 9.5, 10.2, 10.7], "RPBE": [-0.44, 0.44, 9.6, 10.3, 10.8], "bonds_at_the_saddle": "C–H 1.55 Å", "log10_prefactor": 14.1}, {"step": "CCHCHCHCCC* → CCCHCHCCC* + H*", "times": "2", "rev-vdW-DF2": [-0.52, 0.51, 8.5, 9.3, 9.8], "r²SCAN+rVV10": [-0.63, 0.48, 8.8, 9.5, 10.0], "optB88-vdW": [-0.48, 0.57, 7.9, 8.8, 9.4], "RPBE": [-0.45, 0.61, 7.4, 8.4, 9.1], "bonds_at_the_saddle": "C–H 1.51 Å", "log10_prefactor": 13.8}, {"step": "2 H* → H2*, with no saddle by assumption", "times": "8", "note": "Many starts of H2* fell apart as they relaxed on the learned potential PET-MAD, so the simulation lets it split and rejoin with no saddle, beside any path that has one. DFT didn't test that.", "reaction_energy_eV": {"rev-vdW-DF2": 1.01, "r²SCAN+rVV10": 1.13, "optB88-vdW": 0.99, "RPBE": 0.95}}, {"step": "H2* → H2(g)", "times": "8", "rev-vdW-DF2": [0.4, 0.4, 10.5, 11.1, 11.6], "r²SCAN+rVV10": [0.49, 0.49, 9.5, 10.3, 10.9], "optB88-vdW": [0.35, 0.35, 11.0, 11.6, 11.9], "RPBE": [0.21, 0.21, 12.6, 12.8, 13.0], "log10_prefactor": 14.7}, {"step": "Mo* → Mo(s)", "reaction_energy_eV": {"rev-vdW-DF2": -1.12, "r²SCAN+rVV10": -1.18, "optB88-vdW": -1.03, "RPBE": -0.99}}]}, {"dose": "HCOOH", "sum": "2 CCCHCHCCC* + 14 HCOOH(g) → 28 CO(g) + 16 H2(g)", "steps": [{"step": "CCCHCHCCC* → CCHCHCC* + C2*", "times": "2", "rev-vdW-DF2": [-0.55, 1.05, 2.3, 4.2, 5.5], "r²SCAN+rVV10": [-0.58, 1.12, 1.5, 3.5, 5.0], "optB88-vdW": [-0.6, 1.03, 2.5, 4.3, 5.7], "RPBE": [-0.58, 1.09, 1.8, 3.8, 5.2], "bonds_at_the_saddle": "C–C 2.22 Å", "log10_prefactor": 13.4}, {"step": "CCHCHCC* → CHCC* + CHC*", "times": "2", "rev-vdW-DF2": [-0.28, 1.07, 2.7, 4.6, 5.9], "r²SCAN+rVV10": [-0.41, 1.03, 3.1, 4.9, 6.1], "optB88-vdW": [-0.2, 1.16, 1.7, 3.7, 5.1], "RPBE": [-0.21, 1.17, 1.6, 3.6, 5.1], "bonds_at_the_saddle": "C–C 1.90 Å", "log10_prefactor": 13.9}, {"step": "HCOOH(g) → HCOOH*", "times": "14", "rev-vdW-DF2": [-1.69, 0.0, 5.1, 5.0, 5.0], "r²SCAN+rVV10": [-1.93, 0.0, 5.1, 5.0, 5.0], "optB88-vdW": [-1.72, 0.0, 5.1, 5.0, 5.0], "RPBE": [-0.67, 0.0, 5.1, 5.0, 5.0]}, {"step": "HCOOH* → COOH* + H*", "times": "14", "rev-vdW-DF2": [-0.42, 0.42, 10.2, 10.8, 11.2], "r²SCAN+rVV10": [-0.53, 0.41, 10.3, 10.9, 11.3], "optB88-vdW": [-0.34, 0.49, 9.4, 10.1, 10.7], "RPBE": [-0.51, 0.29, 11.6, 12.0, 12.2], "bonds_at_the_saddle": "C–H 1.40 Å", "log10_prefactor": 14.5}, {"step": "CHCC* → C2* + CH*", "times": "2", "rev-vdW-DF2": [-0.85, 0.48, 8.3, 9.1, 9.8], "r²SCAN+rVV10": [-0.97, 0.49, 8.2, 9.1, 9.7], "optB88-vdW": [-0.89, 0.47, 8.4, 9.2, 9.8], "RPBE": [-0.89, 0.48, 8.3, 9.2, 9.8], "bonds_at_the_saddle": "C–C 1.95 Å", "log10_prefactor": 13.4}, {"step": "COOH* → CO* + OH*", "times": "14", "rev-vdW-DF2": [-1.19, 0.37, 9.3, 10.0, 10.4], "r²SCAN+rVV10": [-1.26, 0.44, 8.6, 9.4, 9.9], "optB88-vdW": [-1.26, 0.32, 9.9, 10.4, 10.8], "RPBE": [-1.15, 0.38, 9.2, 9.8, 10.3], "bonds_at_the_saddle": "C–O 1.84 Å", "log10_prefactor": 13.2}, {"step": "OH* → H* + O*", "times": "14", "rev-vdW-DF2": [-1.12, 0.65, 8.0, 8.9, 9.6], "r²SCAN+rVV10": [-1.17, 0.69, 7.6, 8.6, 9.3], "optB88-vdW": [-1.12, 0.7, 7.4, 8.5, 9.2], "RPBE": [-1.11, 0.64, 8.1, 9.0, 9.7], "bonds_at_the_saddle": "O–H 1.16 Å", "log10_prefactor": 14.6}, {"step": "C2* + O* → CCO*", "times": "4", "rev-vdW-DF2": [2.17, 2.7, -15.2, -10.2, -6.7], "r²SCAN+rVV10": [2.36, 2.87, -17.0, -11.7, -8.0], "optB88-vdW": [2.22, 2.74, -15.7, -10.6, -7.0], "RPBE": [1.98, 2.7, -15.2, -10.2, -6.7], "bonds_at_the_saddle": "C–O 1.58 Å", "log10_prefactor": 13.5}, {"step": "CCO* → CO* + C*", "times": "4", "rev-vdW-DF2": [-0.3, 0.84, 4.9, 6.4, 7.5], "r²SCAN+rVV10": [-0.37, 0.89, 4.4, 6.1, 7.2], "optB88-vdW": [-0.3, 0.79, 5.4, 6.9, 7.9], "RPBE": [-0.23, 0.64, 7.0, 8.2, 9.1], "bonds_at_the_saddle": "C–C 1.78 Å", "log10_prefactor": 13.9}, {"step": "C* + O* → CO*", "times": "4", "rev-vdW-DF2": [1.73, 2.56, -13.8, -9.0, -5.7], "r²SCAN+rVV10": [1.88, 2.79, -16.1, -11.0, -7.4], "optB88-vdW": [1.71, 2.54, -13.5, -8.8, -5.5], "RPBE": [1.4, 2.42, -12.3, -7.8, -4.7], "bonds_at_the_saddle": "C–O 1.88 Å", "log10_prefactor": 13.5}, {"step": "CHC* + H* → C2H2*", "times": "2", "rev-vdW-DF2": [0.03, 1.1, 2.0, 4.1, 5.5], "r²SCAN+rVV10": [0.08, 1.2, 1.0, 3.2, 4.8], "optB88-vdW": [0.01, 1.11, 1.9, 4.0, 5.4], "RPBE": [-0.01, 1.1, 2.0, 4.1, 5.5], "bonds_at_the_saddle": "C–H 1.69 Å", "log10_prefactor": 13.8}, {"step": "C2H2* → 2 CH*", "times": "2", "rev-vdW-DF2": [-0.02, 1.07, 2.5, 4.4, 5.8], "r²SCAN+rVV10": [-0.13, 1.07, 2.5, 4.4, 5.8], "optB88-vdW": [-0.04, 1.06, 2.6, 4.5, 5.8], "RPBE": [-0.05, 1.07, 2.5, 4.4, 5.8], "bonds_at_the_saddle": "C–C 2.02 Å", "log10_prefactor": 13.8}, {"step": "CH* + O* → HCO*", "times": "6", "rev-vdW-DF2": [1.84, 2.14, -9.7, -5.7, -2.9], "r²SCAN+rVV10": [2.01, 2.3, -11.4, -7.1, -4.1], "optB88-vdW": [1.86, 2.13, -9.7, -5.7, -2.9], "RPBE": [1.83, 2.15, -9.9, -5.8, -3.0], "bonds_at_the_saddle": "C–O 1.76 Å", "log10_prefactor": 13.1}, {"step": "HCO* → CO* + H*", "times": "6", "rev-vdW-DF2": [-0.12, 0.67, 7.5, 8.6, 9.4], "r²SCAN+rVV10": [-0.16, 0.69, 7.3, 8.4, 9.2], "optB88-vdW": [-0.1, 0.7, 7.2, 8.3, 9.2], "RPBE": [-0.27, 0.53, 9.0, 9.8, 10.4], "bonds_at_the_saddle": "C–H 1.42 Å", "log10_prefactor": 14.5}, {"step": "CO* → CO(g)", "times": "28", "rev-vdW-DF2": [1.97, 1.97, -4.7, -1.1, 1.4], "r²SCAN+rVV10": [2.17, 2.17, -6.7, -2.8, -0.1], "optB88-vdW": [1.91, 1.91, -4.0, -0.5, 1.8], "RPBE": [1.45, 1.45, 0.9, 3.5, 5.3], "log10_prefactor": 16.2}, {"step": "2 H* → H2*, with no saddle by assumption", "times": "16", "values": "as above"}, {"step": "H2* → H2(g)", "times": "16", "values": "as above"}]}]}, "competing_reactions": {"fastest_steps_of_each_reactant_and_ligand": {"MoH2(EtCp)2*": [{"step": "MoH2(EtCp)2* → MoH(EtCp)2* + H*, with no saddle by assumption", "values": "as above"}, {"step": "MoH2(EtCp)2* → MoH(EtCp)2* + H*", "rev-vdW-DF2": [-0.23, 0.16, 12.0, 12.3, 12.4], "r²SCAN+rVV10": [-0.28, 0.18, 11.8, 12.1, 12.3], "optB88-vdW": [-0.23, 0.16, 12.0, 12.2, 12.4], "RPBE": [0.01, 0.21, 11.4, 11.8, 12.0], "bonds_at_the_saddle": "Mo–H 2.29 Å", "log10_prefactor": 13.6}, {"step": "MoH2(EtCp)2* → MoH2(cyclo[C(CHCH3)CHCHCHCH])(EtCp)* + H*", "rev-vdW-DF2": [-0.75, 0.3, 10.7, 11.0, 11.3], "r²SCAN+rVV10": [-0.9, 0.3, 10.7, 11.1, 11.3], "optB88-vdW": [-0.67, 0.35, 10.2, 10.6, 11.0], "RPBE": [-0.26, 0.48, 8.8, 9.5, 10.0], "bonds_at_the_saddle": "C–H 1.46 Å", "log10_prefactor": 13.7}, {"step": "MoH2(EtCp)2* → MoH2(EtCp)2(g)", "rev-vdW-DF2": [4.77, 4.77, -33.8, -24.7, -18.4], "r²SCAN+rVV10": [5.22, 5.22, -38.6, -28.7, -21.8], "optB88-vdW": [4.59, 4.59, -31.9, -23.1, -17.0], "RPBE": [2.17, 2.17, -6.1, -1.9, 1.1], "log10_prefactor": 17.2}], "HCOOH*": [{"step": "HCOOH* → HCO* + OH*", "rev-vdW-DF2": [-1.5, 0.25, 11.0, 11.5, 11.7], "r²SCAN+rVV10": [-1.63, 0.28, 10.7, 11.2, 11.5], "optB88-vdW": [-1.49, 0.22, 11.3, 11.7, 12.0], "RPBE": [-1.39, 0.21, 11.4, 11.8, 12.0], "bonds_at_the_saddle": "C–O 1.89 Å", "log10_prefactor": 13.7}, {"step": "HCOOH* → COOH* + H*", "values": "as above"}, {"step": "HCOOH* → CHOH* + O*", "rev-vdW-DF2": [-1.13, 0.38, 9.3, 10.0, 10.5], "r²SCAN+rVV10": [-1.21, 0.4, 9.1, 9.8, 10.3], "optB88-vdW": [-1.1, 0.36, 9.5, 10.1, 10.6], "RPBE": [-1.12, 0.39, 9.2, 9.9, 10.4], "bonds_at_the_saddle": "O–C 1.92 Å", "log10_prefactor": 13.3}, {"step": "HCOOH* → HCOOH(g)", "rev-vdW-DF2": [1.69, 1.69, 0.1, 3.2, 5.3], "r²SCAN+rVV10": [1.93, 1.93, -2.5, 1.0, 3.5], "optB88-vdW": [1.72, 1.72, -0.2, 2.9, 5.0], "RPBE": [0.67, 0.67, 11.0, 12.1, 12.9], "log10_prefactor": 18.0}], "(EtCp)*": [{"step": "(EtCp)* → cyclo[C(CHCH3)CHCHCHCH]* + H*", "rev-vdW-DF2": [-0.65, 0.12, 12.7, 12.7, 12.7], "r²SCAN+rVV10": [-0.78, 0.1, 12.9, 12.9, 12.9], "optB88-vdW": [-0.57, 0.17, 12.2, 12.3, 12.4], "RPBE": [-0.25, 0.35, 10.3, 10.8, 11.1], "bonds_at_the_saddle": "C–H 1.47 Å", "log10_prefactor": 13.8}, {"step": "(EtCp)* → cyclo[C(CH2CH2)CHCHCHCH]* + H*", "rev-vdW-DF2": [-0.56, 0.66, 6.9, 7.8, 8.5], "r²SCAN+rVV10": [-0.67, 0.68, 6.7, 7.6, 8.3], "optB88-vdW": [-0.47, 0.73, 6.2, 7.2, 8.0], "RPBE": [-0.12, 0.99, 3.4, 4.9, 6.0], "bonds_at_the_saddle": "C–H 1.56 Å", "log10_prefactor": 13.6}]}, "the_precursor_alone": {"about": "One dose and purge of the precursor on the clean face at 400 °C, in rev-vdW-DF2's simulation.", "gases_given_off_less_taken_up_per_nm2": {"H2(g)": 13, "MoH2(EtCp)2(g)": -1.6}, "left_on_each_nm2": {"CCCHCHCCC*": 2.4, "C2*": 1.9, "C*": 0.47, "CCCHCHCC*": 0.097}, "one_of_its_routes": "MoH2(EtCp)2(g) → Mo(s) + 2 CCCHCHCCC* + 8 H2(g)", "steps": [{"step": "MoH2(EtCp)2(g) → MoH2(EtCp)2*", "values": "as above"}, {"step": "MoH2(EtCp)2* → MoH(EtCp)2* + H*, with no saddle by assumption", "values": "as above"}, {"step": "MoH(EtCp)2* → Mo(EtCp)2* + H*", "values": "as above"}, {"step": "Mo(EtCp)2* → Mo(cyclo[C(CHCH3)CHCHCHCH])(EtCp)* + H*", "values": "as above"}, {"step": "Mo(cyclo[C(CHCH3)CHCHCHCH])(EtCp)* → Mo(EtCp)* + cyclo[C(CHCH3)CHCHCHCH]*", "values": "as above"}, {"step": "Mo(EtCp)* → Mo(cyclo[C(CHCH3)CHCHCHCH])* + H*", "values": "as above"}, {"step": "Mo(cyclo[C(CHCH3)CHCHCHCH])* → Mo* + cyclo[C(CHCH3)CHCHCHCH]*", "values": "as above"}, {"step": "cyclo[C(CHCH3)CHCHCHCH]* → cyclo[C(CHCH2)CHCHCHCH]* + H*", "times": "2", "values": "as above"}, {"step": "cyclo[C(CHCH2)CHCHCHCH]* → cyclo[C(CHCH)CHCHCHCH]* + H*", "times": "2", "values": "as above"}, {"step": "cyclo[C(CHCH)CHCHCHCH]* → cyclo[C(CHC)CHCHCHCH]* + H*", "times": "2", "values": "as above"}, {"step": "cyclo[C(CHC)CHCHCHCH]* → cyclo[C(CC)CHCHCHCH]* + H*", "times": "2", "values": "as above"}, {"step": "cyclo[C(CC)CHCHCHCH]* → CHCHCHCHCCC*", "times": "2", "values": "as above"}, {"step": "CHCHCHCHCCC* → CCHCHCHCCC* + H*", "times": "2", "values": "as above"}, {"step": "CCHCHCHCCC* → CCCHCHCCC* + H*", "times": "2", "values": "as above"}, {"step": "2 H* → H2*, with no saddle by assumption", "times": "8", "values": "as above"}, {"step": "H2* → H2(g)", "times": "8", "values": "as above"}, {"step": "Mo* → Mo(s)", "values": "as above"}]}, "by_thermodynamics": {"about": "Each reactant's most favourable overall reaction by itself or with the film, whatever its rate, among the calculated solids and this network's gases, by rev-vdW-DF2's free energy at 300 °C.", "MoH2(EtCp)2": {"reaction": "27 Mo(s) + MoH2(EtCp)2(g) → 14 Mo2C(s) + 10 H2(g)", "electronic energy, and free energy at 200, 300 and 400 °C with each gas at 1 bar, in eV": {"rev-vdW-DF2": [-7.38, -14.75, -15.79, -16.87], "r²SCAN+rVV10": [-5.66, -13.03, -14.07, -15.15], "optB88-vdW": [-6.74, -14.11, -15.15, -16.23], "RPBE": [-3.72, -11.09, -12.13, -13.21]}, "agreement": "The functionals agree on the sign at 300 °C, where they differ by up to 3.66 eV, or 26% of its mean size."}, "HCOOH": {"reaction": "3 Mo(s) + HCOOH(g) → Mo2C(s) + MoO2(s) + H2(g)", "electronic energy, and free energy at 200, 300 and 400 °C with each gas at 1 bar, in eV": {"rev-vdW-DF2": [-2.92, -2.76, -2.68, -2.61], "r²SCAN+rVV10": [-3.05, -2.89, -2.81, -2.74], "optB88-vdW": [-3.18, -3.03, -2.95, -2.87], "RPBE": [-1.71, -1.56, -1.48, -1.4]}, "agreement": "The functionals agree on the sign at 300 °C, where they differ by up to 1.47 eV, or 59% of its mean size."}}, "decomposition_in_the_gas": {"method": "Single points in Gaussian bases in our DFT code, on PBE0-D3(BJ) structures, for the single steps that a search with the learned potential OrbMol-v2 found likeliest. Saddles have transition-state theory's rates, and bonds that break without one a ceiling, from rejoining at every collision. The rates are for 10 Pa of the vapour in 100 Pa of N2, and are forward ones alone, so less is lost where the products rejoin. Surfaces, chains and routes of several steps aren't counted, and can be far faster. Against 5 measured rates of silanes' and aluminium alkyls' eliminations at high pressure, the rates were off by a mean factor of 18.1 in ωB97M-V, 19.8 in PBE0-D3(BJ) and 86.0 in r²SCAN-D4. As free-energy barriers, in ωB97M-V, 8 differences between them of over 0.2 eV (0.68 on average) were 29% off, and 100% had the right sign. So ωB97M-V missed our pass mark (tenfold, with differences under 50% off and 85% right in sign). No transition metal's rate was checked, nor the slowing at low pressure. These rates aren't in the simulation.", "MoH2(EtCp)2": {"fastest_at_400_°C": "MoH2(EtCp)2 → Mo(EtCp)2 + H2", "doubts": ["Some of these results are doubtful; see the notes after them."], "log10 of a ceiling on the calculated channels' forward rate per second at 200, 300 and 400 °C": {"ωB97M-V": [5.8, 6.7, 6.8], "PBE0-D3(BJ)": [5.5, 6.7, 6.8], "r²SCAN-D4": [5.2, 6.6, 6.8], "ωB97M(2)": [2.7, 5.3, 6.6]}, "notes_on_the_results": {"doubts": ["The fastest channel, MoH2(EtCp)2 → Mo(EtCp)2 + H2, needs a change of spin, so its real rate may be lower by many powers of ten."]}}, "HCOOH": {"fastest_at_400_°C": "HCOOH → H2O + CO", "log10 of the calculated channels' forward rate per second at 200, 300 and 400 °C": {"ωB97M-V": [-18.4, -13.1, -9.4], "PBE0-D3(BJ)": [-18.0, -12.8, -9.1], "r²SCAN-D4": [-16.7, -11.7, -8.2], "ωB97M(2)": [-18.3, -13.0, -9.3], "CCSD(T)": [-18.4, -13.1, -9.3]}}}}, "one_simulated_cycle": {"about": "Cycle 41 of rev-vdW-DF2's simulation at 425 °C, on each nm². Only the largest amounts are given.", "doses": [{"dose": "MoH2(EtCp)2", "gases_given_off_less_taken_up": {"H2(g)": 13, "MoH2(EtCp)2(g)": -1.5, "CO(g)": 0.067, "CO2(g)": 0.0099}, "left_after_its_purge": {"O*": 14, "C2*": 2.8, "CCCHCHCCC*": 2.0, "C*": 0.6}}, {"dose": "HCOOH", "gases_given_off_less_taken_up": {"H2(g)": 14000000, "HCOOH(g)": -14000000, "CO2(g)": 14000000, "CO(g)": 42, "H2O(g)": 1.6}, "left_after_its_purge": {"O*": 14}}]}}